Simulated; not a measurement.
{"material": "amorphous Hf₆₄Zr₂₄Mg₁₂ oxide", "nominal_atomic_percent": {"Hf": 22.22, "Mg": 4.17, "O": 65.28, "Zr": 8.33}, "how_its_cells_were_made": "The learned potential PET-MAD-S 1.6 cooled 6 melts of about 99 atoms (starting temperature 4200 to 4500 K) at 92 to 300 K/ps, with its pressure corrected to DFT's, to 45% of their starting temperature, and then to 300 K in a few ps. VASP, in r²SCAN+rVV10 without spin, then relaxed each glass's atoms and volume at 0 K. Springs kept the hot anions from pairing. So fast a quench leaves more disorder than a real glass has, and the composition may really crystallise or unmix.", "cells": 6, "density": {"method": "The volume that VASP's r²SCAN+rVV10 gave after the learned potential's quench.", "known_error": "It was 4% from the measured density (root mean square) in 45 oxide glasses and dense films.", "g_per_cm3": 8.0}, "thermal_conductivity": {"method": "Calculated by the harmonic theory of Allen and Feldman, in r²SCAN+rVV10 without spin, by our plane-wave PAW DFT code. That relaxed each cell's atoms again at its volume, to 0.003 eV/Å, and found its force constants by perturbation theory, at 500 eV and Γ. They were interpolated to 4×4×4 wavevectors, with the long-ranged forces of the Born charges. A mode's diffusivity sums its couplings to the others by the heat flux, and we gave that sum's delta function a Gaussian's standard deviation of 1.1 to 1.2 meV, which is four spacings of the lower half of the modes. The modes have Bose–Einstein statistics, and the structure is frozen at every temperature. Anharmonicity, the long free paths of sound waves, any electrons' heat and a film's interfaces are left out.", "known_error": "It usually reads low, and it failed its check on films. For about 55 bulk oxide glasses at room temperature, it gave a median 0.8 of the measured value, and 0.65 to 1.1 for eight in ten. About a quarter of those were measured as diffusivities, which we multiplied by our own heat capacities. For 19 oxide and nitride films the median was 0.8 too, but that range was 0.5 to 1.6, and it predicted the changes between one laboratory's films no better than assuming none. In–Zn and In–Ga–Zn oxides read 0.45 to 0.75, and no oxide of Hf or Zr could be checked. Other temperatures are nearly unchecked, and the cold values can be much lower still, as Si₃N₄'s was at 100 K.", "numerical_tests": "In tests on three to fourteen oxide cells each, other k-points, a higher cutoff or HSE06 moved the value at 300 K by under 2%. Twice the atoms moved Al₂O₃'s by 2%, and SiO₂'s by −1 ± 8%. VASP's force constants, with our own sum, agreed within 3% in two cells.", "cautions": ["Some of these results are doubtful; see the notes after them."], "at_300_k_w_per_m_k": 0.871, "its_standard_error_over_the_cells": 0.02, "by_cell_at_300_k_w_per_m_k": {"1": 0.879, "2": 0.852, "3": 0.864, "4": 0.945, "5": 0.802, "6": 0.883}, "thermal_diffusivity_at_300_k_mm2_per_s": 0.339, "by_temperature_w_per_m_k": {"100 K": 0.411, "150 K": 0.581, "200 K": 0.711, "250 K": 0.804, "300 K": 0.871, "400 K": 0.954, "500 K": 0.999, "600 K": 1.03}, "notes_on_the_results": {"cautions": ["In cell 2, the Bragg reflections are near or over our limit for a glass, so there may be some crystalline order."]}}, "minimum_thermal_conductivity": {"method": "Cahill and Pohl's formula, for comparison, with the speeds of sound from Voigt's averages of VASP's r²SCAN+rVV10 elastic constants. For those a learned potential proposed how the ions follow a strain.", "known_error": "For about 75 oxides and nitrides, the value at 300 K was a median 1.0 times the measured one, and 0.7 to 1.6 for eight in ten. Such cells' Young's moduli average about a fifth under the measured ones, so the speeds are probably a tenth low.", "longitudinal_and_transverse_speeds_km_per_s": [5.11, 2.68], "at_300_k_w_per_m_k": 0.98, "at_high_temperature_w_per_m_k": 1.1}, "thermodynamics": {"method": "Our harmonic sums over the same r²SCAN+rVV10 modes of our DFT code, at constant volume.", "known_error": "They weren't checked against measurements. They leave out anharmonicity, expansion, the glass transition and the configurational entropy.", "heat_capacity_j_per_g_k": {"100 K": 0.13, "150 K": 0.198, "200 K": 0.252, "250 K": 0.292, "300 K": 0.321, "400 K": 0.359, "500 K": 0.379, "600 K": 0.392}, "vibrational_entropy_at_300_k_j_per_k_and_mole_of_atoms": 19.6, "zero_point_energy_mev_per_atom": 68.0}, "vibrations": {"method": "Our sums over the same harmonic r²SCAN+rVV10 modes and Allen–Feldman diffusivities of our DFT code, with the cells pooled. A participation ratio is 1 where all atoms share a mode's energy equally.", "known_error": "They weren't checked against measurements. In four cells of various glasses, VASP's wavenumbers agreed within about 5 cm⁻¹ (root mean square). So small a cell describes the lowest band poorly, and overstates a localised mode's participation ratio.", "columns": ["per cent of the modes", "their mean diffusivity in mm²/s", "per cent of the conductivity at 300 K", "their mean participation ratio at Γ", "per cent of the infrared intensity at Γ, by the Born charges of every cell"], "by_wavenumber_per_cm": {"0 to 50": [1.4, 0.924, 5.1, 0.16, 0.1], "50 to 100": [7.3, 0.488, 13.7, 0.22, 0.7], "100 to 150": [9.6, 0.38, 13.8, 0.25, 1.4], "150 to 200": [8.5, 0.343, 10.7, 0.33, 3.1], "200 to 250": [8.4, 0.295, 8.8, 0.37, 6.0], "250 to 300": [7.7, 0.29, 7.5, 0.37, 10.6], "300 to 350": [7.3, 0.306, 7.1, 0.38, 17.2], "350 to 400": [7.4, 0.315, 7.0, 0.36, 15.7], "400 to 450": [7.4, 0.317, 6.5, 0.35, 12.4], "450 to 500": [7.2, 0.311, 5.8, 0.35, 10.8], "500 to 550": [6.7, 0.295, 4.7, 0.33, 7.5], "550 to 600": [6.0, 0.268, 3.4, 0.29, 5.8], "600 to 650": [4.3, 0.248, 2.1, 0.28, 3.4], "650 to 700": [3.3, 0.274, 1.6, 0.28, 1.7], "700 to 750": [3.7, 0.245, 1.4, 0.24, 1.6], "750 to 800": [3.0, 0.155, 0.7, 0.16, 1.3], "800 to 850": [0.6, 0.084, 0.1, 0.07, 0.4], "850 to 900": [0.2, 0.043, 0.0, 0.02, 0.3]}}, "dielectric_response": {"method": "Perturbation theory in r²SCAN+rVV10 by our DFT code, on a shifted 2×2×2 mesh, with the ions' part from the harmonic modes at Γ. One soft mode can dominate that part in a cell, so these are medians over every cell.", "known_error": "These weren't themselves checked against measurements. In 356 oxide cells both constants were a median 2% above those of a method in VASP, whose static constant erred by about 25% against measured oxides. That one was 1.6 to 1.8 times too high for five of nine films with much La or Zr, and only 0.4 to 0.6 of the four highest measured constants, those of Nb₂O₅, SrTa₂O₆, LaLuO₃ and a bismuth borate.", "electronic_dielectric_constant": 4.35, "static_dielectric_constant": 19.4, "mean_born_charges_e": {"Hf": 4.93, "Mg": 2.21, "O": -2.47, "Zr": 5.08}}, "notes_on_the_results": {"remarks": ["1 of the 6 melts showed Bragg peaks at first, and ended amorphous only when cooled again, faster."]}, "run_times": ["r²SCAN+rVV10 relaxation, perturbation theory with a field and Allen–Feldman sums in our DFT code, 6 runs (98 to 101 atoms): 624 to 913 s each on 16 vCPUs (AMD EPYC, Intel Xeon)."]}